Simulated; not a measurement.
{"formula": "Nb2Rh2SnGe", "space_group": "Pm", "property": "Bader charges", "method": {"name": "r²SCAN, with Bader's analysis of the density", "program": "our DFT code", "known_error": "In our tests on over 100 crystals, our DFT code's and VASP's mean charges of an element differed by 0.01 e in the median, and by about 0.3 e at most, in perchlorates, where our DFT code's match a calculation with all the electrons."}, "notes": ["Sites are numbered by element in the order of the structure's list, and are given only where an element's atoms differ by 0.05 e or more.", "A Bader charge is not an oxidation state: in a salt it's usually smaller, and in an alloy it also counts how the atoms share the space.", "Our own script averages the atoms' charges, and gives any maximum of the density on a bond between two like atoms of a non-metal or metalloid to those atoms.", "The values leave out spin–orbit coupling.", "The remaining notes are on the crystal's structure and ground state.", "In an intermetallic compound, boride, carbide or silicide of a transition metal, the gap in r²SCAN can be too wide as well as too narrow."], "values": {"mean_charges_e": {"Nb": 1.35, "Rh": -1.3, "Sn": 0.09, "Ge": -0.2}, "charges_of_unlike_sites_e": {"Nb1": 1.41, "Nb2": 1.34, "Nb3": 1.35, "Nb4": 1.38, "Nb5": 1.34, "Nb6": 1.37, "Nb7": 1.32, "Nb8": 1.32, "Rh1": -1.24, "Rh2": -1.42, "Rh3": -1.3, "Rh4": -1.24, "Rh5": -1.35, "Rh6": -1.24, "Rh7": -1.3, "Rh8": -1.3}, "mean_basin_volumes_Å3": {"Nb": 15.1, "Rh": 20.6, "Sn": 21.1, "Ge": 18.6}}, "structure": {"cell": {"a": 10.487, "b": 4.278, "c": 10.502, "beta": 109.49}, "sites": [["Nb", "1a", 0, 0, 0], ["Nb", "1a", 0.2432, 0, 0.7519], ["Nb", "1a", 0.4943, 0, 0.4885], ["Nb", "1a", 0.7486, 0, 0.2468], ["Nb", "1b", 0.1209, 0.5, 0.3646], ["Nb", "1b", 0.3688, 0.5, 0.1229], ["Nb", "1b", 0.6264, 0.5, 0.8764], ["Nb", "1b", 0.8697, 0.5, 0.6215], ["Rh", "1a", 0.2423, 0, 0.999], ["Rh", "1a", 0.4972, 0, 0.7476], ["Rh", "1a", 0.74, 0, 0.4902], ["Rh", "1a", 0.9987, 0, 0.2421], ["Rh", "1b", 0.1196, 0.5, 0.6289], ["Rh", "1b", 0.3695, 0.5, 0.3636], ["Rh", "1b", 0.6285, 0.5, 0.1282], ["Rh", "1b", 0.878, 0.5, 0.8782], ["Sn", "1a", 0.4966, 0, 0.9989], ["Sn", "1a", 0.7474, 0, 0.7463], ["Sn", "1a", 0.9969, 0, 0.4955], ["Sn", "1b", 0.3699, 0.5, 0.6198], ["Ge", "1a", 0.2464, 0, 0.2459], ["Ge", "1b", 0.1213, 0.5, 0.8742], ["Ge", "1b", 0.6211, 0.5, 0.37], ["Ge", "1b", 0.8731, 0.5, 0.1223]], "relaxed_in": "r²SCAN", "starting_structure": "a calculated one from the Open Quantum Materials Database"}, "ground_state": {"method": "r²SCAN", "program": "our DFT code", "energy_above_hull_meV_per_atom": 20, "magnetic_order": "none"}, "run_times": {"this_property": ["Our DFT code, r²SCAN single point with Bader charges (24 atoms, 84 k-points): 62 s on 16 vCPUs (Intel Xeon)."]}}